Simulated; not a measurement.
{"material": "amorphous Hf₀.₇Ti₀.₃O₂ on 4H-SiC", "family": "amorphous insulators on GaN and silicon carbide", "design": {"channel": "4H-SiC", "host": "Hf", "guest": "Ti", "share": 0.3, "nitrogen": 0}, "what": "one periodic stack of amorphous Hf₀.₇Ti₀.₃O₂ and 4H-SiC(0001), with two interfaces", "formula": "Hf21Ti9C120H24O72Si120", "method": "Quenched from the melt with the learned potential PET-MAD, and partly relaxed in r²SCAN with the channel's inner planes held. The barriers use this stack's line-up, HSE06 edges for the channel, and dielectric-dependent PBE0 edges for the vibrating glass. The channel is two mirrored halves, whose backs are capped with hydrogen and face each other across a gap.", "check_against_measurements": {"summary": "Barriers for holes were compared with 18 photoemission values from three groups, mostly of simple oxides on GaN. A change of insulator within one group's values was 0.63 eV off, against 1.03 eV for predicting no change, but among the metal oxides alone it was hardly better than predicting no change. Barriers for electrons failed the same check (1.6 eV off, no better than no change), and oxynitrides, the interface's own dipole and the other properties are unchecked.", "properties": {"barrier for holes": {"bar": "missed, with an error in a change of 0.63 eV, where 0.5 was allowed and predicting no change gives 1.03", "least_change_taken_as_resolved": "0.65 eV"}}, "failed": {"barrier for electrons": "an error in a change of 1.63 eV, against a bar of 0.50 and 1.60 for predicting no change"}}, "caveats": ["The hybrid's gaps of these glasses can miss those of real films by about 2 eV either way. Silica's is 9.9 eV against a measured 8.9 (Afanas'ev and Stesmans, 2000), and MgO's barriers on GaN are 2.3 eV for holes and 0.1 for electrons, against a measured 1.2 and 2.8 (Supardan and colleagues, 2019)."], "caution": "Some of these results are doubtful; see the notes after them.", "against_photoemission": "This very pair wasn't compared. In the check's HfO₂ on 4H-SiC, the insulator's conduction edge over the channel's valence edge is 0.23 eV above one group's measured value, and the barrier for holes is 0.57 eV above one group's measured value. This design may miss by another amount.", "quench_ps": 13.8, "barriers_ev": {"electrons": 0.375, "holes": 1.78}, "r2scan_gap_at_one_k_point_ev": 1.834, "largest_force_left_ev_angstrom": 0.06, "structure_from_learned_potential": {"lattice_angstrom": [[9.228, 5.328, 0.0], [-9.228, 5.328, 0.0], [0.0, 0.0, 43.282]], "sites_fractional": [["Si", 0.0004, 0.496, 0.6338], ["Si", 0.1727, 0.8395, 0.6335], ["Si", 0.0028, 0.9986, 0.6335], ["Si", 0.1729, 0.3323, 0.6317], ["Si", 0.3369, 0.6674, 0.625], ["Si", 0.3397, 0.1674, 0.6336], ["Si", 0.5056, 0.5029, 0.6359], ["Si", 0.674, 0.8371, 0.6336], ["Si", 0.5048, 0.0049, 0.6342], ["Si", 0.6722, 0.3369, 0.6336], ["Si", 0.841, 0.666, 0.6352], ["Si", 0.8412, 0.1686, 0.6332], ["C", 0.1682, 0.6671, 0.6199], ["C", 0.3386, 0.0012, 0.6182], ["C", 0.1705, 0.1647, 0.6189], ["C", 0.3394, 0.5015, 0.6183], ["C", 0.5042, 0.8357, 0.6195], ["C", 0.5046, 0.3372, 0.6193], ["C", 0.6725, 0.6679, 0.6206], ["C", 0.8384, 0.0017, 0.6181], ["C", 0.6727, 0.169, 0.6192], ["C", 0.8382, 0.501, 0.6188], ["C", 0.0032, 0.8331, 0.6188], ["C", 0.006, 0.3349, 0.6181], ["Si", 0.1659, 0.6666, 0.5746], ["Si", 0.3342, 0.0008, 0.5751], ["Si", 0.1668, 0.1655, 0.5752], ["Si", 0.3347, 0.4997, 0.5741], ["Si", 0.5013, 0.8347, 0.5745], ["Si", 0.5011, 0.3343, 0.5756], ["Si", 0.6683, 0.6665, 0.576], ["Si", 0.8346, 0.0003, 0.575], ["Si", 0.6676, 0.1674, 0.5755], ["Si", 0.8336, 0.5, 0.5753], ["Si", 0.0, 0.8335, 0.5753], ["Si", 0.0001, 0.3331, 0.5749], ["C", 0.1667, 0.5, 0.5606], ["C", 0.3333, 0.8333, 0.5606], ["C", 0.1667, 1.0, 0.5606], ["C", 0.3333, 0.3333, 0.5606], ["C", 0.5, 0.6667, 0.5606], ["C", 0.5, 0.1667, 0.5606], ["C", 0.6667, 0.5, 0.5606], ["C", 0.8333, 0.8333, 0.5606], ["C", 0.6667, 1.0, 0.5606], ["C", 0.8333, 0.3333, 0.5606], ["C", 0.0, 0.6667, 0.5606], ["C", 0.0, 0.1667, 0.5606], ["Si", 0.1667, 0.5, 0.5168], ["Si", 0.3333, 0.8333, 0.5168], ["Si", 0.1667, 1.0, 0.5168], ["Si", 0.3333, 0.3333, 0.5168], ["Si", 0.5, 0.6667, 0.5168], ["Si", 0.5, 0.1667, 0.5168], ["Si", 0.6667, 0.5, 0.5168], ["Si", 0.8333, 0.8333, 0.5168], ["Si", 0.6667, 1.0, 0.5168], ["Si", 0.8333, 0.3333, 0.5168], ["Si", 0.0, 0.6667, 0.5168], ["Si", 0.0, 0.1667, 0.5168], ["C", 0.1667, 0.6667, 0.5022], ["C", 0.3333, 0.0, 0.5022], ["C", 0.1667, 0.1667, 0.5022], ["C", 0.3333, 0.5, 0.5022], ["C", 0.5, 0.8333, 0.5022], ["C", 0.5, 0.3333, 0.5022], ["C", 0.6667, 0.6667, 0.5022], ["C", 0.8333, 0.0, 0.5022], ["C", 0.6667, 0.1667, 0.5022], ["C", 0.8333, 0.5, 0.5022], ["C", 0.0, 0.8333, 0.5022], ["C", 0.0, 0.3333, 0.5022], ["Si", 0.1667, 0.6667, 0.4586], ["Si", 0.3333, 0.0, 0.4586], ["Si", 0.1667, 0.1667, 0.4586], ["Si", 0.3333, 0.5, 0.4586], ["Si", 0.5, 0.8333, 0.4586], ["Si", 0.5, 0.3333, 0.4586], ["Si", 0.6667, 0.6667, 0.4586], ["Si", 0.8333, 0.0, 0.4586], ["Si", 0.6667, 0.1667, 0.4586], ["Si", 0.8333, 0.5, 0.4586], ["Si", 0.0, 0.8333, 0.4586], ["Si", 0.0, 0.3333, 0.4586], ["C", 1.0, 0.5, 0.4442], ["C", 0.1667, 0.8333, 0.4442], ["C", 0.0, 0.0, 0.4442], ["C", 0.1667, 0.3333, 0.4442], ["C", 0.3333, 0.6667, 0.4442], ["C", 0.3333, 0.1667, 0.4442], ["C", 0.5, 0.5, 0.4442], ["C", 0.6667, 0.8333, 0.4442], ["C", 0.5, 1.0, 0.4442], ["C", 0.6667, 0.3333, 0.4442], ["C", 0.8333, 0.6667, 0.4442], ["C", 0.8333, 0.1667, 0.4442], ["Si", 1.0, 0.5, 0.4005], ["Si", 0.1667, 0.8333, 0.4005], ["Si", 0.0, 0.0, 0.4005], ["Si", 0.1667, 0.3333, 0.4005], ["Si", 0.3333, 0.6667, 0.4005], ["Si", 0.3333, 0.1667, 0.4005], ["Si", 0.5, 0.5, 0.4005], ["Si", 0.6667, 0.8333, 0.4005], ["Si", 0.5, 1.0, 0.4005], ["Si", 0.6667, 0.3333, 0.4005], ["Si", 0.8333, 0.6667, 0.4005], ["Si", 0.8333, 0.1667, 0.4005], ["C", 0.1667, 0.6667, 0.3859], ["C", 0.3333, 0.0, 0.3859], ["C", 0.1667, 0.1667, 0.3859], ["C", 0.3333, 0.5, 0.3859], ["C", 0.5, 0.8333, 0.3859], ["C", 0.5, 0.3333, 0.3859], ["C", 0.6667, 0.6667, 0.3859], ["C", 0.8333, 0.0, 0.3859], ["C", 0.6667, 0.1667, 0.3859], ["C", 0.8333, 0.5, 0.3859], ["C", 0.0, 0.8333, 0.3859], ["C", 0.0, 0.3333, 0.3859], ["H", 0.1667, 0.6667, 0.3612], ["H", 0.3333, 0.0, 0.3612], ["H", 0.1667, 0.1667, 0.3612], ["H", 0.3333, 0.5, 0.3612], ["H", 0.5, 0.8333, 0.3612], ["H", 0.5, 0.3333, 0.3612], ["H", 0.6667, 0.6667, 0.3612], ["H", 0.8333, 0.0, 0.3612], ["H", 0.6667, 0.1667, 0.3612], ["H", 0.8333, 0.5, 0.3612], ["H", 0.0, 0.8333, 0.3612], ["H", 0.0, 0.3333, 0.3612], ["Si", 0.9941, 0.5024, 0.0004], ["Si", 0.1607, 0.8371, 0.0007], ["Si", 0.9957, 0.0027, 0.9997], ["Si", 0.1608, 0.338, 0.0002], ["Si", 0.327, 0.6685, 0.9997], ["Si", 0.3288, 0.1696, 0.0001], ["Si", 0.4922, 0.503, 0.9985], ["Si", 0.6619, 0.8353, 0.9991], ["Si", 0.4923, 0.0015, 0.9989], ["Si", 0.6608, 0.3347, 0.001], ["Si", 0.8276, 0.6705, 0.0001], ["Si", 0.8299, 0.1705, 0.9993], ["C", 0.1619, 0.6696, 0.0143], ["C", 0.3275, 0.0018, 0.015], ["C", 0.162, 0.1706, 0.014], ["C", 0.3287, 0.5028, 0.0143], ["C", 0.4948, 0.8349, 0.0135], ["C", 0.4949, 0.3375, 0.0142], ["C", 0.6607, 0.6672, 0.014], ["C", 0.829, 0.0026, 0.0138], ["C", 0.6618, 0.167, 0.014], ["C", 0.8293, 0.5038, 0.0147], ["C", 0.9944, 0.8352, 0.0147], ["C", 0.9953, 0.3366, 0.0149], ["Si", 0.1661, 0.6672, 0.0581], ["Si", 0.3325, 0.0002, 0.0582], ["Si", 0.1658, 0.1674, 0.0578], ["Si", 0.3329, 0.5006, 0.058], ["Si", 0.4992, 0.8336, 0.0576], ["Si", 0.4991, 0.3344, 0.0579], ["Si", 0.6655, 0.6663, 0.0578], ["Si", 0.8325, 0.0005, 0.0577], ["Si", 0.6658, 0.1663, 0.0578], ["Si", 0.8329, 0.5009, 0.0582], ["Si", 0.999, 0.8336, 0.0582], ["Si", 0.9992, 0.3338, 0.0582], ["C", 0.1667, 0.5, 0.0726], ["C", 0.3333, 0.8333, 0.0726], ["C", 0.1667, 1.0, 0.0726], ["C", 0.3333, 0.3333, 0.0726], ["C", 0.5, 0.6667, 0.0726], ["C", 0.5, 0.1667, 0.0726], ["C", 0.6667, 0.5, 0.0726], ["C", 0.8333, 0.8333, 0.0726], ["C", 0.6667, 1.0, 0.0726], ["C", 0.8333, 0.3333, 0.0726], ["C", 0.0, 0.6667, 0.0726], ["C", 0.0, 0.1667, 0.0726], ["Si", 0.1667, 0.5, 0.1163], ["Si", 0.3333, 0.8333, 0.1163], ["Si", 0.1667, 1.0, 0.1163], ["Si", 0.3333, 0.3333, 0.1163], ["Si", 0.5, 0.6667, 0.1163], ["Si", 0.5, 0.1667, 0.1163], ["Si", 0.6667, 0.5, 0.1163], ["Si", 0.8333, 0.8333, 0.1163], ["Si", 0.6667, 1.0, 0.1163], ["Si", 0.8333, 0.3333, 0.1163], ["Si", 0.0, 0.6667, 0.1163], ["Si", 0.0, 0.1667, 0.1163], ["C", 0.1667, 0.6667, 0.1309], ["C", 0.3333, 0.0, 0.1309], ["C", 0.1667, 0.1667, 0.1309], ["C", 0.3333, 0.5, 0.1309], ["C", 0.5, 0.8333, 0.1309], ["C", 0.5, 0.3333, 0.1309], ["C", 0.6667, 0.6667, 0.1309], ["C", 0.8333, 0.0, 0.1309], ["C", 0.6667, 0.1667, 0.1309], ["C", 0.8333, 0.5, 0.1309], ["C", 0.0, 0.8333, 0.1309], ["C", 0.0, 0.3333, 0.1309], ["Si", 0.1667, 0.6667, 0.1745], ["Si", 0.3333, 0.0, 0.1745], ["Si", 0.1667, 0.1667, 0.1745], ["Si", 0.3333, 0.5, 0.1745], ["Si", 0.5, 0.8333, 0.1745], ["Si", 0.5, 0.3333, 0.1745], ["Si", 0.6667, 0.6667, 0.1745], ["Si", 0.8333, 0.0, 0.1745], ["Si", 0.6667, 0.1667, 0.1745], ["Si", 0.8333, 0.5, 0.1745], ["Si", 0.0, 0.8333, 0.1745], ["Si", 0.0, 0.3333, 0.1745], ["C", 1.0, 0.5, 0.1889], ["C", 0.1667, 0.8333, 0.1889], ["C", 0.0, 0.0, 0.1889], ["C", 0.1667, 0.3333, 0.1889], ["C", 0.3333, 0.6667, 0.1889], ["C", 0.3333, 0.1667, 0.1889], ["C", 0.5, 0.5, 0.1889], ["C", 0.6667, 0.8333, 0.1889], ["C", 0.5, 1.0, 0.1889], ["C", 0.6667, 0.3333, 0.1889], ["C", 0.8333, 0.6667, 0.1889], ["C", 0.8333, 0.1667, 0.1889], ["Si", 1.0, 0.5, 0.2327], ["Si", 0.1667, 0.8333, 0.2327], ["Si", 0.0, 0.0, 0.2327], ["Si", 0.1667, 0.3333, 0.2327], ["Si", 0.3333, 0.6667, 0.2327], ["Si", 0.3333, 0.1667, 0.2327], ["Si", 0.5, 0.5, 0.2327], ["Si", 0.6667, 0.8333, 0.2327], ["Si", 0.5, 1.0, 0.2327], ["Si", 0.6667, 0.3333, 0.2327], ["Si", 0.8333, 0.6667, 0.2327], ["Si", 0.8333, 0.1667, 0.2327], ["C", 0.1667, 0.6667, 0.2473], ["C", 0.3333, 0.0, 0.2473], ["C", 0.1667, 0.1667, 0.2473], ["C", 0.3333, 0.5, 0.2473], ["C", 0.5, 0.8333, 0.2473], ["C", 0.5, 0.3333, 0.2473], ["C", 0.6667, 0.6667, 0.2473], ["C", 0.8333, 0.0, 0.2473], ["C", 0.6667, 0.1667, 0.2473], ["C", 0.8333, 0.5, 0.2473], ["C", 0.0, 0.8333, 0.2473], ["C", 0.0, 0.3333, 0.2473], ["H", 0.1667, 0.6667, 0.272], ["H", 0.3333, 0.0, 0.272], ["H", 0.1667, 0.1667, 0.272], ["H", 0.3333, 0.5, 0.272], ["H", 0.5, 0.8333, 0.272], ["H", 0.5, 0.3333, 0.272], ["H", 0.6667, 0.6667, 0.272], ["H", 0.8333, 0.0, 0.272], ["H", 0.6667, 0.1667, 0.272], ["H", 0.8333, 0.5, 0.272], ["H", 0.0, 0.8333, 0.272], ["H", 0.0, 0.3333, 0.272], ["O", 0.9584, 0.1464, 0.8419], ["O", 0.478, 0.5158, 0.9599], ["O", 0.8779, 0.6574, 0.8481], ["O", 0.2367, 0.4781, 0.7247], ["Ti", 0.3028, 0.9733, 0.7602], ["O", 0.1788, 0.0105, 0.909], ["O", 0.302, 0.8408, 0.91], ["Hf", 0.8773, 0.2777, 0.8211], ["O", 0.5284, 0.3164, 0.8385], ["O", 0.6979, 0.0173, 0.7314], ["Ti", 0.3143, 0.5022, 0.9308], ["O", 0.5116, 0.0174, 0.6714], ["O", 0.8375, 0.0889, 0.7894], ["O", 0.189, 0.3399, 0.6687], ["O", 0.0532, 0.4173, 0.8523], ["O", 0.3977, 0.1817, 0.7818], ["O", 0.2519, 0.9283, 0.8015], ["Hf", 0.8285, 0.992, 0.7006], ["O", 0.8473, 0.1887, 0.9618], ["O", 0.7977, 0.4005, 0.8465], ["O", 0.5589, 0.5838, 0.8316], ["Ti", 0.6854, 0.5176, 0.8322], ["O", 0.817, 0.8583, 0.9062], ["O", 0.5603, 0.9367, 0.8868], ["O", 0.8628, 0.3834, 0.9055], ["O", 0.9997, 0.6613, 0.7223], ["O", 0.6777, 0.3429, 0.6717], ["O", 0.9978, 0.6755, 0.9132], ["O", 0.2139, 0.3497, 0.9047], ["O", 0.2491, 0.273, 0.8434], ["Hf", 0.6072, 0.2204, 0.8662], ["O", 0.51, 0.5034, 0.7622], ["O", 0.168, 0.9648, 0.7356], ["O", 0.7195, 0.2655, 0.7872], ["O", 0.1704, 0.8444, 0.6706], ["Hf", 0.5078, 0.8463, 0.744], ["O", 0.5462, 0.7034, 0.7239], ["O", 0.4055, 0.0429, 0.8535], ["O", 0.8601, 0.6599, 0.673], ["Ti", 0.8436, 0.5016, 0.7068], ["Hf", 0.9886, 0.3146, 0.9305], ["O", 0.9421, 0.167, 0.8983], ["Hf", 0.031, 0.84, 0.7022], ["O", 0.1518, 0.834, 0.9618], ["O", 0.4169, 0.7612, 0.8397], ["O", 0.2981, 0.7819, 0.7535], ["O", 0.6812, 0.8599, 0.6703], ["O", 0.6963, 0.2937, 0.728], ["Hf", 0.1353, 0.5597, 0.7641], ["O", 0.879, 0.8153, 0.79], ["O", 0.9584, 0.4224, 0.7305], ["O", 0.9885, 0.5058, 0.9619], ["Hf", 0.7973, 0.4879, 0.9344], ["O", 0.0389, 0.6378, 0.7895], ["O", 0.7151, 0.1278, 0.8492], ["O", 0.9975, 0.9938, 0.9624], ["O", 0.1525, 0.7416, 0.8539], ["Hf", 0.5893, 0.3489, 0.7628], ["O", 0.6586, 0.8233, 0.962], ["Ti", 0.8966, 0.9809, 0.8121], ["O", 0.8673, 0.1742, 0.6708], ["O", 0.4937, 0.5078, 0.673], ["Hf", 0.6435, 0.6858, 0.9287], ["O", 0.7198, 0.5276, 0.7916], ["O", 0.0058, 0.359, 0.7833], ["O", 0.1581, 0.3553, 0.9622], ["Hf", 0.8265, 0.2217, 0.7536], ["Hf", 0.7141, 0.6942, 0.7588], ["O", 0.6642, 0.3446, 0.9638], ["Ti", 0.1776, 0.697, 0.935], ["O", 0.3541, 0.1655, 0.6705], ["Hf", 0.7683, 0.9976, 0.8759], ["Hf", 0.0002, 0.8768, 0.9277], ["Ti", 0.4601, 0.6626, 0.8116], ["Hf", 0.0562, 0.3541, 0.6983], ["O", 0.9942, 0.4813, 0.6716], ["O", 0.4591, 0.6321, 0.9078], ["O", 0.5881, 0.7927, 0.781], ["Ti", 0.1177, 0.2867, 0.8655], ["O", 0.8538, 0.8444, 0.7253], ["O", 0.3055, 0.6575, 0.9613], ["O", 0.8231, 0.6733, 0.9609], ["O", 0.6865, 0.5417, 0.9078], ["O", 0.1507, 0.5372, 0.9134], ["Hf", 0.0438, 0.7855, 0.8167], ["Hf", 0.3701, 0.0606, 0.9312], ["O", 0.7222, 0.5416, 0.7304], ["O", 0.4502, 0.3004, 0.7241], ["Hf", 0.9843, 0.5586, 0.8708], ["O", 0.0835, 0.0004, 0.8245], ["O", 0.7599, 0.8794, 0.8403], ["Ti", 0.3822, 0.8632, 0.8678], ["O", 0.9712, 0.1797, 0.725], ["O", 0.5318, 0.2083, 0.9075], ["O", 0.9921, 0.9842, 0.6719], ["Hf", 0.3113, 0.1338, 0.8246], ["O", 0.3313, 0.1691, 0.9629], ["Hf", 0.4276, 0.4809, 0.7178], ["O", 0.2956, 0.5684, 0.7909], ["O", 0.4738, 0.0013, 0.962], ["O", 0.468, 0.0355, 0.7365], ["Hf", 0.511, 0.175, 0.6983]]}, "structure_after_r2scan": {"lattice_angstrom": [[9.228, 5.328, 0.0], [-9.228, 5.328, 0.0], [0.0, 0.0, 43.282]], "sites_fractional": [["Si", 0.0, 0.4936, 0.6338], ["Si", 0.1724, 0.8372, 0.6335], ["Si", 0.0025, 0.9962, 0.6336], ["Si", 0.1729, 0.3308, 0.6317], ["Si", 0.3366, 0.6658, 0.6254], ["Si", 0.3396, 0.1653, 0.6338], ["Si", 0.505, 0.5004, 0.6358], ["Si", 0.6727, 0.8345, 0.6336], ["Si", 0.504, 0.0022, 0.6339], ["Si", 0.6715, 0.3344, 0.6336], ["Si", 0.8404, 0.6636, 0.6352], ["Si", 0.8409, 0.166, 0.6333], ["C", 0.1678, 0.665, 0.6198], ["C", 0.338, 0.9993, 0.6181], ["C", 0.1704, 0.1631, 0.6191], ["C", 0.3392, 0.5001, 0.6183], ["C", 0.5039, 0.8339, 0.6192], ["C", 0.5042, 0.335, 0.6193], ["C", 0.672, 0.666, 0.6207], ["C", 0.8379, 0.9994, 0.6183], ["C", 0.6726, 0.1671, 0.6193], ["C", 0.8375, 0.4987, 0.6189], ["C", 0.003, 0.8313, 0.6189], ["C", 0.0056, 0.3327, 0.6182], ["Si", 0.1659, 0.6663, 0.5746], ["Si", 0.3341, 0.0004, 0.5751], ["Si", 0.1667, 0.165, 0.5753], ["Si", 0.3346, 0.4996, 0.5742], ["Si", 0.501, 0.8341, 0.5745], ["Si", 0.5011, 0.3339, 0.5757], ["Si", 0.6683, 0.6662, 0.5761], ["Si", 0.8346, 0.9999, 0.5751], ["Si", 0.6676, 0.1671, 0.5756], ["Si", 0.8335, 0.4994, 0.5754], ["Si", 0.0001, 0.8332, 0.5754], ["Si", 0.0, 0.3326, 0.575], ["C", 0.1667, 0.5, 0.5606], ["C", 0.3333, 0.8333, 0.5606], ["C", 0.1667, 1.0, 0.5606], ["C", 0.3333, 0.3333, 0.5606], ["C", 0.5, 0.6667, 0.5606], ["C", 0.5, 0.1667, 0.5606], ["C", 0.6667, 0.5, 0.5606], ["C", 0.8333, 0.8333, 0.5606], ["C", 0.6667, 1.0, 0.5606], ["C", 0.8333, 0.3333, 0.5606], ["C", 0.0, 0.6667, 0.5606], ["C", 0.0, 0.1667, 0.5606], ["Si", 0.1667, 0.5, 0.5168], ["Si", 0.3333, 0.8333, 0.5168], ["Si", 0.1667, 1.0, 0.5168], ["Si", 0.3333, 0.3333, 0.5168], ["Si", 0.5, 0.6667, 0.5168], ["Si", 0.5, 0.1667, 0.5168], ["Si", 0.6667, 0.5, 0.5168], ["Si", 0.8333, 0.8333, 0.5168], ["Si", 0.6667, 1.0, 0.5168], ["Si", 0.8333, 0.3333, 0.5168], ["Si", 0.0, 0.6667, 0.5168], ["Si", 0.0, 0.1667, 0.5168], ["C", 0.1667, 0.6667, 0.5022], ["C", 0.3333, 0.0, 0.5022], ["C", 0.1667, 0.1667, 0.5022], ["C", 0.3333, 0.5, 0.5022], ["C", 0.5, 0.8333, 0.5022], ["C", 0.5, 0.3333, 0.5022], ["C", 0.6667, 0.6667, 0.5022], ["C", 0.8333, 0.0, 0.5022], ["C", 0.6667, 0.1667, 0.5022], ["C", 0.8333, 0.5, 0.5022], ["C", 0.0, 0.8333, 0.5022], ["C", 0.0, 0.3333, 0.5022], ["Si", 0.1667, 0.6667, 0.4586], ["Si", 0.3333, 0.0, 0.4586], ["Si", 0.1667, 0.1667, 0.4586], ["Si", 0.3333, 0.5, 0.4586], ["Si", 0.5, 0.8333, 0.4586], ["Si", 0.5, 0.3333, 0.4586], ["Si", 0.6667, 0.6667, 0.4586], ["Si", 0.8333, 0.0, 0.4586], ["Si", 0.6667, 0.1667, 0.4586], ["Si", 0.8333, 0.5, 0.4586], ["Si", 0.0, 0.8333, 0.4586], ["Si", 0.0, 0.3333, 0.4586], ["C", 1.0, 0.5, 0.4442], ["C", 0.1667, 0.8333, 0.4442], ["C", 0.0, 0.0, 0.4442], ["C", 0.1667, 0.3333, 0.4442], ["C", 0.3333, 0.6667, 0.4442], ["C", 0.3333, 0.1667, 0.4442], ["C", 0.5, 0.5, 0.4442], ["C", 0.6667, 0.8333, 0.4442], ["C", 0.5, 1.0, 0.4442], ["C", 0.6667, 0.3333, 0.4442], ["C", 0.8333, 0.6667, 0.4442], ["C", 0.8333, 0.1667, 0.4442], ["Si", 1.0, 0.5, 0.4005], ["Si", 0.1667, 0.8333, 0.4005], ["Si", 0.0, 0.0, 0.4005], ["Si", 0.1667, 0.3333, 0.4005], ["Si", 0.3333, 0.6667, 0.4005], ["Si", 0.3333, 0.1667, 0.4005], ["Si", 0.5, 0.5, 0.4005], ["Si", 0.6667, 0.8333, 0.4005], ["Si", 0.5, 1.0, 0.4005], ["Si", 0.6667, 0.3333, 0.4005], ["Si", 0.8333, 0.6667, 0.4005], ["Si", 0.8333, 0.1667, 0.4005], ["C", 0.1667, 0.6667, 0.3859], ["C", 0.3333, 0.0, 0.3859], ["C", 0.1667, 0.1667, 0.3859], ["C", 0.3333, 0.5, 0.3859], ["C", 0.5, 0.8333, 0.3859], ["C", 0.5, 0.3333, 0.3859], ["C", 0.6667, 0.6667, 0.3859], ["C", 0.8333, 0.0, 0.3859], ["C", 0.6667, 0.1667, 0.3859], ["C", 0.8333, 0.5, 0.3859], ["C", 0.0, 0.8333, 0.3859], ["C", 0.0, 0.3333, 0.3859], ["H", 0.1667, 0.6667, 0.3612], ["H", 0.3333, 0.0, 0.3612], ["H", 0.1667, 0.1667, 0.3612], ["H", 0.3333, 0.5, 0.3612], ["H", 0.5, 0.8333, 0.3612], ["H", 0.5, 0.3333, 0.3612], ["H", 0.6667, 0.6667, 0.3612], ["H", 0.8333, 0.0, 0.3612], ["H", 0.6667, 0.1667, 0.3612], ["H", 0.8333, 0.5, 0.3612], ["H", 0.0, 0.8333, 0.3612], ["H", 0.0, 0.3333, 0.3612], ["Si", 0.9946, 0.4999, 0.0005], ["Si", 0.1615, 0.8346, 0.0008], ["Si", 0.9962, 0.0002, 0.9996], ["Si", 0.1611, 0.3353, 0.0006], ["Si", 0.3278, 0.6661, 1.0], ["Si", 0.3294, 0.167, 0.9999], ["Si", 0.4926, 0.5002, 0.9991], ["Si", 0.6625, 0.8327, 0.999], ["Si", 0.4931, 0.9991, 0.9991], ["Si", 0.661, 0.3323, 0.0011], ["Si", 0.828, 0.6676, 0.0003], ["Si", 0.8303, 0.1681, 0.9995], ["C", 0.1625, 0.6675, 0.0143], ["C", 0.3281, 0.9998, 0.0149], ["C", 0.1627, 0.1682, 0.0139], ["C", 0.3289, 0.5008, 0.0145], ["C", 0.4958, 0.8329, 0.0135], ["C", 0.4951, 0.3349, 0.0142], ["C", 0.6614, 0.6653, 0.0141], ["C", 0.8295, 0.0004, 0.0136], ["C", 0.6623, 0.1651, 0.014], ["C", 0.8296, 0.5014, 0.0147], ["C", 0.9951, 0.833, 0.0145], ["C", 0.9956, 0.3345, 0.015], ["Si", 0.1661, 0.6668, 0.0581], ["Si", 0.3324, 0.9998, 0.0581], ["Si", 0.1659, 0.1668, 0.0578], ["Si", 0.3329, 0.5002, 0.0581], ["Si", 0.4993, 0.8332, 0.0576], ["Si", 0.499, 0.3339, 0.0579], ["Si", 0.6656, 0.666, 0.0579], ["Si", 0.8326, 0.0, 0.0576], ["Si", 0.6659, 0.1658, 0.0578], ["Si", 0.8329, 0.5005, 0.0582], ["Si", 0.9991, 0.8331, 0.0582], ["Si", 0.9991, 0.3334, 0.0583], ["C", 0.1667, 0.5, 0.0726], ["C", 0.3333, 0.8333, 0.0726], ["C", 0.1667, 1.0, 0.0726], ["C", 0.3333, 0.3333, 0.0726], ["C", 0.5, 0.6667, 0.0726], ["C", 0.5, 0.1667, 0.0726], ["C", 0.6667, 0.5, 0.0726], ["C", 0.8333, 0.8333, 0.0726], ["C", 0.6667, 1.0, 0.0726], ["C", 0.8333, 0.3333, 0.0726], ["C", 0.0, 0.6667, 0.0726], ["C", 0.0, 0.1667, 0.0726], ["Si", 0.1667, 0.5, 0.1163], ["Si", 0.3333, 0.8333, 0.1163], ["Si", 0.1667, 1.0, 0.1163], ["Si", 0.3333, 0.3333, 0.1163], ["Si", 0.5, 0.6667, 0.1163], ["Si", 0.5, 0.1667, 0.1163], ["Si", 0.6667, 0.5, 0.1163], ["Si", 0.8333, 0.8333, 0.1163], ["Si", 0.6667, 1.0, 0.1163], ["Si", 0.8333, 0.3333, 0.1163], ["Si", 0.0, 0.6667, 0.1163], ["Si", 0.0, 0.1667, 0.1163], ["C", 0.1667, 0.6667, 0.1309], ["C", 0.3333, 0.0, 0.1309], ["C", 0.1667, 0.1667, 0.1309], ["C", 0.3333, 0.5, 0.1309], ["C", 0.5, 0.8333, 0.1309], ["C", 0.5, 0.3333, 0.1309], ["C", 0.6667, 0.6667, 0.1309], ["C", 0.8333, 0.0, 0.1309], ["C", 0.6667, 0.1667, 0.1309], ["C", 0.8333, 0.5, 0.1309], ["C", 0.0, 0.8333, 0.1309], ["C", 0.0, 0.3333, 0.1309], ["Si", 0.1667, 0.6667, 0.1745], ["Si", 0.3333, 0.0, 0.1745], ["Si", 0.1667, 0.1667, 0.1745], ["Si", 0.3333, 0.5, 0.1745], ["Si", 0.5, 0.8333, 0.1745], ["Si", 0.5, 0.3333, 0.1745], ["Si", 0.6667, 0.6667, 0.1745], ["Si", 0.8333, 0.0, 0.1745], ["Si", 0.6667, 0.1667, 0.1745], ["Si", 0.8333, 0.5, 0.1745], ["Si", 0.0, 0.8333, 0.1745], ["Si", 0.0, 0.3333, 0.1745], ["C", 1.0, 0.5, 0.1889], ["C", 0.1667, 0.8333, 0.1889], ["C", 0.0, 0.0, 0.1889], ["C", 0.1667, 0.3333, 0.1889], ["C", 0.3333, 0.6667, 0.1889], ["C", 0.3333, 0.1667, 0.1889], ["C", 0.5, 0.5, 0.1889], ["C", 0.6667, 0.8333, 0.1889], ["C", 0.5, 1.0, 0.1889], ["C", 0.6667, 0.3333, 0.1889], ["C", 0.8333, 0.6667, 0.1889], ["C", 0.8333, 0.1667, 0.1889], ["Si", 1.0, 0.5, 0.2327], ["Si", 0.1667, 0.8333, 0.2327], ["Si", 0.0, 0.0, 0.2327], ["Si", 0.1667, 0.3333, 0.2327], ["Si", 0.3333, 0.6667, 0.2327], ["Si", 0.3333, 0.1667, 0.2327], ["Si", 0.5, 0.5, 0.2327], ["Si", 0.6667, 0.8333, 0.2327], ["Si", 0.5, 1.0, 0.2327], ["Si", 0.6667, 0.3333, 0.2327], ["Si", 0.8333, 0.6667, 0.2327], ["Si", 0.8333, 0.1667, 0.2327], ["C", 0.1667, 0.6667, 0.2473], ["C", 0.3333, 0.0, 0.2473], ["C", 0.1667, 0.1667, 0.2473], ["C", 0.3333, 0.5, 0.2473], ["C", 0.5, 0.8333, 0.2473], ["C", 0.5, 0.3333, 0.2473], ["C", 0.6667, 0.6667, 0.2473], ["C", 0.8333, 0.0, 0.2473], ["C", 0.6667, 0.1667, 0.2473], ["C", 0.8333, 0.5, 0.2473], ["C", 0.0, 0.8333, 0.2473], ["C", 0.0, 0.3333, 0.2473], ["H", 0.1667, 0.6667, 0.272], ["H", 0.3333, 0.0, 0.272], ["H", 0.1667, 0.1667, 0.272], ["H", 0.3333, 0.5, 0.272], ["H", 0.5, 0.8333, 0.272], ["H", 0.5, 0.3333, 0.272], ["H", 0.6667, 0.6667, 0.272], ["H", 0.8333, 0.0, 0.272], ["H", 0.6667, 0.1667, 0.272], ["H", 0.8333, 0.5, 0.272], ["H", 0.0, 0.8333, 0.272], ["H", 0.0, 0.3333, 0.272], ["O", 0.9632, 0.1332, 0.8424], ["O", 0.4789, 0.5106, 0.9604], ["O", 0.8841, 0.6457, 0.8478], ["O", 0.2368, 0.4678, 0.7254], ["Ti", 0.3049, 0.9619, 0.7603], ["O", 0.1782, 1.0, 0.909], ["O", 0.3062, 0.8325, 0.9103], ["Hf", 0.8827, 0.2648, 0.822], ["O", 0.5367, 0.3054, 0.8387], ["O", 0.6992, 0.0085, 0.7322], ["Ti", 0.3154, 0.4956, 0.9319], ["O", 0.5101, 0.0119, 0.6711], ["O", 0.8422, 0.0792, 0.7901], ["O", 0.1896, 0.3389, 0.6688], ["O", 0.0587, 0.4035, 0.853], ["O", 0.4008, 0.1725, 0.7823], ["O", 0.2611, 0.9183, 0.8021], ["Hf", 0.8273, 0.9851, 0.7006], ["O", 0.8479, 0.1849, 0.9619], ["O", 0.8062, 0.3908, 0.8465], ["O", 0.5636, 0.5708, 0.8313], ["Ti", 0.692, 0.5062, 0.8321], ["O", 0.8178, 0.8476, 0.9063], ["O", 0.5667, 0.9198, 0.8874], ["O", 0.8604, 0.3712, 0.9056], ["O", 0.0001, 0.6551, 0.7214], ["O", 0.6765, 0.338, 0.6718], ["O", 0.999, 0.6675, 0.9131], ["O", 0.2129, 0.342, 0.906], ["O", 0.2544, 0.2546, 0.8459], ["Hf", 0.6172, 0.2146, 0.8675], ["O", 0.5148, 0.4959, 0.7621], ["O", 0.1685, 0.9535, 0.7361], ["O", 0.7206, 0.2519, 0.7877], ["O", 0.1708, 0.8405, 0.6706], ["Hf", 0.5114, 0.8366, 0.7447], ["O", 0.5438, 0.694, 0.7237], ["O", 0.4162, 0.0325, 0.8544], ["O", 0.8599, 0.6561, 0.6729], ["Ti", 0.8451, 0.4944, 0.7065], ["Hf", 0.9898, 0.3051, 0.9306], ["O", 0.9465, 0.1554, 0.8988], ["Hf", 0.0311, 0.8344, 0.702], ["O", 0.1531, 0.8294, 0.9617], ["O", 0.4244, 0.7523, 0.8393], ["O", 0.302, 0.7712, 0.7538], ["O", 0.678, 0.8555, 0.6704], ["O", 0.6984, 0.2844, 0.7281], ["Hf", 0.1412, 0.5478, 0.7646], ["O", 0.8842, 0.8038, 0.79], ["O", 0.9605, 0.4161, 0.7311], ["O", 0.9905, 0.5031, 0.9619], ["Hf", 0.7988, 0.4804, 0.9347], ["O", 0.0459, 0.6313, 0.7887], ["O", 0.7206, 0.1175, 0.8506], ["O", 0.9987, 0.9895, 0.9622], ["O", 0.1582, 0.7284, 0.8539], ["Hf", 0.5902, 0.3381, 0.763], ["O", 0.6594, 0.8177, 0.9619], ["Ti", 0.9036, 0.9705, 0.8121], ["O", 0.867, 0.1695, 0.671], ["O", 0.4927, 0.5014, 0.673], ["Hf", 0.6439, 0.6778, 0.9292], ["O", 0.7247, 0.5159, 0.7914], ["O", 0.0084, 0.3497, 0.7839], ["O", 0.1582, 0.3511, 0.9626], ["Hf", 0.8287, 0.2133, 0.7541], ["Hf", 0.7197, 0.6855, 0.7591], ["O", 0.6645, 0.3408, 0.9639], ["Ti", 0.1778, 0.6894, 0.9351], ["O", 0.3549, 0.162, 0.6707], ["Hf", 0.7753, 0.9843, 0.876], ["Hf", 0.0012, 0.8684, 0.9285], ["Ti", 0.4659, 0.6509, 0.8118], ["Hf", 0.0549, 0.3477, 0.6983], ["O", 0.993, 0.4763, 0.6717], ["O", 0.4588, 0.6222, 0.9083], ["O", 0.5932, 0.781, 0.781], ["Ti", 0.1218, 0.2725, 0.8667], ["O", 0.8536, 0.837, 0.7253], ["O", 0.3061, 0.6521, 0.9614], ["O", 0.8245, 0.668, 0.9609], ["O", 0.6858, 0.5328, 0.9083], ["O", 0.148, 0.5288, 0.9131], ["Hf", 0.051, 0.775, 0.8172], ["Hf", 0.3705, 0.0529, 0.9315], ["O", 0.7238, 0.5332, 0.7299], ["O", 0.4519, 0.2925, 0.7245], ["Hf", 0.9921, 0.5479, 0.8715], ["O", 0.0903, 0.989, 0.8243], ["O", 0.7659, 0.8676, 0.84], ["Ti", 0.3912, 0.8525, 0.8686], ["O", 0.972, 0.1724, 0.7247], ["O", 0.5347, 0.1983, 0.9081], ["O", 0.9914, 0.9799, 0.672], ["Hf", 0.3201, 0.1215, 0.8253], ["O", 0.3326, 0.1637, 0.9626], ["Hf", 0.4282, 0.4722, 0.7178], ["O", 0.2999, 0.5543, 0.7915], ["O", 0.4743, 0.9953, 0.9621], ["O", 0.4684, 0.0276, 0.7363], ["Hf", 0.5116, 0.1688, 0.6981]]}, "definitions": "The barrier for holes is the channel's valence edge less the insulator's, and that for electrons is the insulator's conduction edge less the channel's. By our own rule, the glass's valence edge passes over one filled level for every 20 anions, which in oxides usually puts it 0.2 to 0.7 eV under the highest, and with nitrogen can put it further. Its conduction edge passes over up to as many empty levels that are spread over fewer than ten atoms.", "notes_on_the_results": {"known_limit": "Against 12 measured cases on GaN and SiC, ten of this method's conduction edges were within about 0.8 eV, as often high as low. MgO's was about 3 eV too low, and that of an oxide of Al and Ti 1.5 eV too high. So a change in the barrier for electrons between insulators was no better than predicting none. "}, "run_times": ["r²SCAN and HSE06 on the channel's crystal (8 atoms): 8 s on 16 vCPUs (Intel Xeon).", "melt, quench and vibrations of the glass with PET-MAD, 6 runs (99 atoms): 1,071 to 1,687 s each on 4 vCPUs (AMD EPYC, Intel Xeon).", "r²SCAN relaxation of the glass in the DFT code, 6 runs (99 atoms): 210 to 593 s each on 16 vCPUs (AMD EPYC).", "levels of the glass in the DFT code, once with HSE06 and twice with dielectric-dependent PBE0, 6 runs (99 atoms): 359 to 707 s each on 16 vCPUs (AMD EPYC, Intel Xeon).", "melt and quench of the insulator on the channel with PET-MAD, 10 runs (270 atoms): 765 to 1,961 s each on 16 vCPUs (AMD EPYC, Intel Xeon).", "r²SCAN relaxation of the stack in the DFT code, 10 runs (366 atoms): 201 to 482 s each on 16 vCPUs (AMD EPYC)."]}